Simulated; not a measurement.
{"formula": "CuMn2Fe3(PO4)6", "space_group": "P1", "property": "electric field gradients and quadrupole couplings", "method": {"name": "r²SCAN+U (U = 3 eV on Cu, 1.7 eV on Mn and 2.5 eV on Fe)", "program": "dft", "known_error": "In our tests on 74 crystals, none a known magnet or with a U, 83 quadrupole couplings lay typically 10% from the measured ones, but small ones can be far off, and in four salts with nearly degenerate d orbitals Fe's Mössbauer splittings were mostly 1.6 to 3 times too large."}, "notes": ["The gradients are for atoms at rest. Vzz is the tensor's principal value of largest size. A coupling is the size of eQVzz/h, for the isotope's tabulated quadrupole moment Q (Stone, IAEA, INDC(NDS)-0833, 2021). A site's number counts its element's sites in the structure's order.", "The gradients are those of the magnetic state, whose order, uneven filling of the orbitals or slight distortion can give a site a gradient or an asymmetry that the structure's symmetry forbids. Where it makes a site's atoms differ, the largest is given. An NQR line leaves out the hyperfine field of that order, which would split it.", "The remaining notes are on the crystal's structure and ground state.", "In our tests on ten oxides and oxychlorides of divalent Cu, the gap in r²SCAN with a U missed measured ones by 0.4 eV on average, and was from 1.0 too narrow to 0.4 too wide.", "r²SCAN+U can choose the wrong magnetic order, or give one to a crystal that really has none.", "Where Cu is beyond divalent, the gap and the moments can be false: r²SCAN with a U gave both to LaCuO₃, whose films are paramagnetic metals (Wang et al., arXiv:2504.07369, 2025).", "With a U, an order of the d orbitals can distort a crystal far more than it really does."], "caution": "Some of these results are doubtful; see the notes after them.", "values": {"sites": {"Cu": {"Vzz_1e21_V_per_m2": 1.61, "asymmetry": 0.92, "Vzz_axis": "at 59° to its shortest bond (to O)", "isotope": "63Cu", "quadrupole_coupling_size_MHz": 8.55, "highest_NQR_line_MHz": 4.84}, "Mn1": {"Vzz_1e21_V_per_m2": 3.35, "asymmetry": 0.79, "isotope": "55Mn", "quadrupole_coupling_size_MHz": 26.7, "highest_NQR_line_MHz": 7.32}, "Mn2": {"Vzz_1e21_V_per_m2": 3.39, "asymmetry": 0.73, "isotope": "55Mn", "quadrupole_coupling_size_MHz": 27.0, "highest_NQR_line_MHz": 7.48}, "Fe1": {"Vzz_1e21_V_per_m2": 5.28, "asymmetry": 0.56}, "Fe2": {"Vzz_1e21_V_per_m2": 4.82, "asymmetry": 0.66}, "Fe3": {"Vzz_1e21_V_per_m2": 5.09, "asymmetry": 0.82}, "P1": {"Vzz_1e21_V_per_m2": 2.42, "asymmetry": 0.77}, "P2": {"Vzz_1e21_V_per_m2": 2.1, "asymmetry": 0.67}, "P3": {"Vzz_1e21_V_per_m2": 1.88, "asymmetry": 0.66}, "P4": {"Vzz_1e21_V_per_m2": 2.79, "asymmetry": 0.42}, "P5": {"Vzz_1e21_V_per_m2": 3.03, "asymmetry": 0.29}, "P6": {"Vzz_1e21_V_per_m2": 2.57, "asymmetry": 0.44}, "O1": {"Vzz_1e21_V_per_m2": -11.2, "asymmetry": 0.76, "isotope": "17O", "quadrupole_coupling_size_MHz": 6.92, "highest_NQR_line_MHz": 1.91}, "O2": {"Vzz_1e21_V_per_m2": 10.5, "asymmetry": 0.05, "isotope": "17O", "quadrupole_coupling_size_MHz": 6.48, "highest_NQR_line_MHz": 1.94}, "O3": {"Vzz_1e21_V_per_m2": 11.1, "asymmetry": 0.51, "isotope": "17O", "quadrupole_coupling_size_MHz": 6.9, "highest_NQR_line_MHz": 1.98}, "O4": {"Vzz_1e21_V_per_m2": -10.5, "asymmetry": 0.75, "isotope": "17O", "quadrupole_coupling_size_MHz": 6.48, "highest_NQR_line_MHz": 1.79}, "O5": {"Vzz_1e21_V_per_m2": 10.5, "asymmetry": 0.88, "isotope": "17O", "quadrupole_coupling_size_MHz": 6.48, "highest_NQR_line_MHz": 1.75}, "O6": {"Vzz_1e21_V_per_m2": 10.9, "asymmetry": 0.79, "isotope": "17O", "quadrupole_coupling_size_MHz": 6.75, "highest_NQR_line_MHz": 1.85}, "O7": {"Vzz_1e21_V_per_m2": 10.2, "asymmetry": 0.96, "isotope": "17O", "quadrupole_coupling_size_MHz": 6.34, "highest_NQR_line_MHz": 1.69}, "O8": {"Vzz_1e21_V_per_m2": -10.6, "asymmetry": 0.87, "isotope": "17O", "quadrupole_coupling_size_MHz": 6.54, "highest_NQR_line_MHz": 1.77}, "O9": {"Vzz_1e21_V_per_m2": 10.6, "asymmetry": 0.89, "isotope": "17O", "quadrupole_coupling_size_MHz": 6.56, "highest_NQR_line_MHz": 1.77}, "O10": {"Vzz_1e21_V_per_m2": 10.5, "asymmetry": 0.85, "isotope": "17O", "quadrupole_coupling_size_MHz": 6.52, "highest_NQR_line_MHz": 1.77}, "O11": {"Vzz_1e21_V_per_m2": 9.63, "asymmetry": 0.69, "isotope": "17O", "quadrupole_coupling_size_MHz": 5.96, "highest_NQR_line_MHz": 1.66}, "O12": {"Vzz_1e21_V_per_m2": 10.1, "asymmetry": 0.15, "isotope": "17O", "quadrupole_coupling_size_MHz": 6.24, "highest_NQR_line_MHz": 1.86}, "O13": {"Vzz_1e21_V_per_m2": 10.2, "asymmetry": 0.19, "isotope": "17O", "quadrupole_coupling_size_MHz": 6.33, "highest_NQR_line_MHz": 1.89}, "O14": {"Vzz_1e21_V_per_m2": 10.6, "asymmetry": 0.89, "isotope": "17O", "quadrupole_coupling_size_MHz": 6.57, "highest_NQR_line_MHz": 1.77}, "O15": {"Vzz_1e21_V_per_m2": 9.63, "asymmetry": 0.71, "isotope": "17O", "quadrupole_coupling_size_MHz": 5.96, "highest_NQR_line_MHz": 1.66}, "O16": {"Vzz_1e21_V_per_m2": 9.56, "asymmetry": 0.34, "isotope": "17O", "quadrupole_coupling_size_MHz": 5.92, "highest_NQR_line_MHz": 1.74}, "O17": {"Vzz_1e21_V_per_m2": 11.0, "asymmetry": 0.95, "isotope": "17O", "quadrupole_coupling_size_MHz": 6.8, "highest_NQR_line_MHz": 1.81}, "O18": {"Vzz_1e21_V_per_m2": 10.2, "asymmetry": 0.13, "isotope": "17O", "quadrupole_coupling_size_MHz": 6.32, "highest_NQR_line_MHz": 1.89}, "O19": {"Vzz_1e21_V_per_m2": 10.5, "asymmetry": 0.09, "isotope": "17O", "quadrupole_coupling_size_MHz": 6.49, "highest_NQR_line_MHz": 1.94}, "O20": {"Vzz_1e21_V_per_m2": 12.0, "asymmetry": 0.15, "isotope": "17O", "quadrupole_coupling_size_MHz": 7.45, "highest_NQR_line_MHz": 2.23}, "O21": {"Vzz_1e21_V_per_m2": 10.0, "asymmetry": 0.18, "isotope": "17O", "quadrupole_coupling_size_MHz": 6.22, "highest_NQR_line_MHz": 1.85}, "O22": {"Vzz_1e21_V_per_m2": 9.66, "asymmetry": 0.32, "isotope": "17O", "quadrupole_coupling_size_MHz": 5.98, "highest_NQR_line_MHz": 1.76}, "O23": {"Vzz_1e21_V_per_m2": 9.6, "asymmetry": 0.38, "isotope": "17O", "quadrupole_coupling_size_MHz": 5.94, "highest_NQR_line_MHz": 1.74}, "O24": {"Vzz_1e21_V_per_m2": 9.62, "asymmetry": 0.74, "isotope": "17O", "quadrupole_coupling_size_MHz": 5.95, "highest_NQR_line_MHz": 1.64}}}, "structure": {"cell": {"a": 8.193, "b": 8.202, "c": 8.536, "alpha": 93.49, "beta": 117.65, "gamma": 116.9}, "sites": [["Cu", "1a", 0, 0, 0], ["Mn", "1a", 0.3013, 0.364, 0.6637], ["Mn", "1a", 0.3021, 0.8674, 0.1614], ["Fe", "1a", 0.0038, 0.5068, 0.5007], ["Fe", "1a", 0.603, 0.2258, 0.8288], ["Fe", "1a", 0.6029, 0.7286, 0.3257], ["P", "1a", 0.0909, 0.9271, 0.6993], ["P", "1a", 0.0982, 0.4083, 0.915], ["P", "1a", 0.5067, 0.3204, 0.4146], ["P", "1a", 0.5149, 0.8047, 0.6331], ["P", "1a", 0.778, 0.1091, 0.1967], ["P", "1a", 0.8305, 0.6237, 0.1301], ["O", "1a", 0.0083, 0.7805, 0.103], ["O", "1a", 0.1055, 0.7636, 0.6287], ["O", "1a", 0.1327, 0.2552, 0.9867], ["O", "1a", 0.1357, 0.9291, 0.8964], ["O", "1a", 0.1452, 0.4229, 0.7562], ["O", "1a", 0.266, 0.6137, 0.074], ["O", "1a", 0.276, 0.1312, 0.7266], ["O", "1a", 0.3288, 0.5984, 0.6015], ["O", "1a", 0.3417, 0.1163, 0.2568], ["O", "1a", 0.4616, 0.3073, 0.5742], ["O", "1a", 0.4702, 0.8063, 0.4376], ["O", "1a", 0.475, 0.4753, 0.3454], ["O", "1a", 0.5087, 0.9685, 0.7138], ["O", "1a", 0.5964, 0.952, 0.2221], ["O", "1a", 0.6371, 0.4722, 0.934], ["O", "1a", 0.6582, 0.1877, 0.0636], ["O", "1a", 0.7214, 0.8095, 0.77], ["O", "1a", 0.7351, 0.366, 0.4861], ["O", "1a", 0.7398, 0.7049, 0.2068], ["O", "1a", 0.8683, 0.0233, 0.1254], ["O", "1a", 0.8711, 0.3654, 0.8418], ["O", "1a", 0.8794, 0.9103, 0.5618], ["O", "1a", 0.956, 0.5518, 0.2684], ["O", "1a", 0.9688, 0.2598, 0.3955]], "relaxed_in": "r²SCAN+U (U = 3 eV on Cu, 1.7 eV on Mn and 2.5 eV on Fe)", "starting_structure": "a calculated one from the Materials Project"}, "ground_state": {"method": "r²SCAN+U", "program": "dft", "energy_above_hull_meV_per_atom": 86, "magnetic_order": "ferrimagnetic"}, "notes_on_the_results": {"notes": ["By Löwdin's projections, Cu's d orbitals hold 8.98 electrons, and dxy + dx²−y² − (dxz + dyz)/2 − dz² is +0.02, with z along the axis of Vzz. These counts move charge from anions to cations, so they compare only between sites with like neighbours, and to about 0.03 electron. A positive imbalance makes Vzz more positive, but uneven p orbitals, which aren't counted, often outweigh it.", "Where the asymmetry is near 1, Vzz's sign and axis say little.", "The remaining notes are on the crystal's structure and ground state.", "The crystal's relaxation began in space group R3 with 36 atoms in the primitive cell, and didn't keep that symmetry.", "The electrons with a U may settle in several states, and this is the lowest that a search found in this cell."]}, "run_times": {"this_property": ["r²SCAN+U single point with electric field gradients (72 atoms, 64 k-points, spin-polarised): 16 min on 16 vCPUs (AMD EPYC).", "r²SCAN+U single point (72 atoms, 64 k-points, spin-polarised): 26 min on 16 vCPUs (AMD EPYC).", "Together these used 11 vCPU-hours."]}}